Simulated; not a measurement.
{"formula": "LaRhIn", "space_group": "P2_1/m", "property": "orbital make-up of the electronic states", "method": {"name": "r²SCAN, with Löwdin's projections of the states", "program": "our DFT code", "known_error": "In our tests on 61 crystals, our DFT code and VASP agreed within 0.05 eV on a centre and 1 point on a share nine times in ten, but another choice of orbitals often changes a share by 10 to 60% of itself, and typically moves a centre by 0.1 eV, or by 0.3 for an early metal's d and 0.7 for a metal's p."}, "notes": ["Our DFT code projects the states on free atoms' orbitals, made orthogonal by Löwdin's method, and our own script averages over energy, so counts and shares are approximate.", "A shell's centre is the mean energy of the middle 80% of its filled states, over all its element's atoms, and its marks are the means around their 10% and 90% points. Its count includes its share of the bonds, so a formally empty shell has one too.", "Energies are from the Fermi level, and states are counted down to −12 eV, or −17 for La 5d, In 5s and In 5p. A shell may have gaps between its marks, so its centre is a mean and needn't be a level. Weight in a distant band can pull a mark far out, and the centre too.", "Densities of states are of both spins, and are converged to about 5%, except beside narrow peaks and in dips. Those at the Fermi level are averaged over about 0.1 eV, so beside a steep edge they take in its tail.", "The rest of the states lies in shells that aren't named, such as most elements' outer s, or in no orbital, as between the atoms. Most metals' empty p shells aren't projected on, so their neighbours' counts and shares take in part of that weight.", "The d shell of La is wide enough to take in part of the neighbours' states, so its weight in the filled states and at the Fermi level can be too high.", "The f shell of La is empty in the free atom, so its count is mixed in from other states, and its weight in the filled states and at the Fermi level depends much on the projection.", "These states are calculated without spin–orbit coupling, which would split In 5p."], "caution": "The crystal's structure or ground state is in some doubt; see the notes after the results.", "values": {"filled_shells": {"La 5d": {"electrons_per_atom": 2.1, "centre_eV": -2.32, "lower_mark_eV": -5.3, "upper_mark_eV": -0.4}, "La 4f": {"electrons_per_atom": 0.2, "centre_eV": -1.61, "lower_mark_eV": -3.2, "upper_mark_eV": -0.2}, "Rh 4d": {"electrons_per_atom": 8.4, "centre_eV": -2.2, "lower_mark_eV": -3.2, "upper_mark_eV": -1.3}, "In 5s": {"electrons_per_atom": 1.1, "centre_eV": -5.83, "lower_mark_eV": -7.5, "upper_mark_eV": -2.2}, "In 5p": {"electrons_per_atom": 1.9, "centre_eV": -2.43, "lower_mark_eV": -5.1, "upper_mark_eV": -0.4}}, "states_at_the_fermi_level_per_eV_per_atom": 0.62, "mean_states_per_eV_per_atom_in_ranges_from_the_fermi_level": {"−1.5 to 0 eV": 0.56, "−0.3 to 0 eV": 0.62, "0 to 0.3 eV": 0.55, "0 to 1.5 eV": 0.63}, "shares_at_the_fermi_level_percent": {"La 5d": 31, "In 5p": 30, "Rh 4d": 22, "La 4f": 5, "In 5s": 3, "the rest": 9}, "states_at_the_fermi_level_per_eV_per_atom_of_its_element": {"La 5d": 0.58, "La 4f": 0.091, "Rh 4d": 0.4, "In 5s": 0.053, "In 5p": 0.56}}, "structure": {"cell": {"a": 7.751, "b": 4.211, "c": 12.807, "beta": 90.69}, "sites": [["La", "2e", 0.0466, 0.25, 0.1251], ["La", "2e", 0.1658, 0.25, 0.4194], ["La", "2e", 0.557, 0.25, 0.2133], ["Rh", "2e", 0.2531, 0.25, 0.9191], ["Rh", "2e", 0.7387, 0.25, 0.4113], ["Rh", "2e", 0.7564, 0.25, 0.7456], ["In", "2e", 0.1189, 0.25, 0.7028], ["In", "2e", 0.5023, 0.25, 0.5854], ["In", "2e", 0.6365, 0.25, 0.9558]], "relaxed_in": "r²SCAN", "starting_structure": "a calculated one from the Alexandria database"}, "ground_state": {"method": "r²SCAN", "program": "our DFT code", "energy_above_hull_meV_per_atom": 8, "magnetic_order": "none"}, "notes_on_the_results": {"notes": ["Within 1.5 eV of the Fermi level the density of states, per eV and atom and averaged over about 0.1 eV, is highest (0.81) at the lower end of that range. Within 1.5 eV of the Fermi level it is lowest (0.46) at −0.65 eV.", "The remaining notes are on the crystal's structure and ground state.", "The crystal lies 8 meV per atom above another structure of this formula, one built by analogy with a form of LuRhIn, in space group Pnma."]}, "run_times": {"this_property": ["Our DFT code, r²SCAN single point with density of states (18 atoms, 135 k-points, 720-point k-mesh for the density of states): 71 s on 16 vCPUs (AMD EPYC)."]}}